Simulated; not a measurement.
{"material": "Cmcm Zr₃AlN(021) on Pm-3n Nb₃Sn(100)", "family": "joints between two conductors", "design": {"substrate": "Nb3Sn", "film": "Zr3AlN", "fit": 1}, "method": "One abrupt interface between two stoichiometric slabs in vacuum, at 0 K, with the film strained to the substrate. Indices are on the axes of each space group's standard setting. Each crystal was relaxed beforehand in r²SCAN+rVV10 in VASP. The learned potential PET-MAD ranked its faces and endings, and with D3 chose the arrangement, and but for magnetic metals and some other magnets set the film's thinning and inner displacements and each slab's far face, which DFT holds as they are. r²SCAN+rVV10 in our DFT code (PAW, 480 eV, dipole correction) relaxed up to 6 Å on each side of the interface, and the same atoms of each slab alone, for up to three pairs of endings. The values are those of the pair with the highest work of separation less the cost of its two cuts, which is the potential's less what the bare slabs gain in DFT.", "check_against_measurements": {"summary": "The works were compared with published values for 30 pairs. The 6 pairs of solid elements, whose values rest on estimated surface energies, were 0.27 J/m² off (root mean square), but the 24 of a metal on a carbide, nitride or boride, mostly measured as liquid drops and then raised by 28% (the median by which the solid metals' calculated surface energies exceed their liquids' measured surface tensions), were 1.3 J/m² too high on average, and their differences hardly beat predicting none (1.15 against 1.26 J/m²). The work functions of 41 faces, nearly all of elements, were 0.31 eV off, and 0.11 eV too low on average. Works between other compounds, and the distance, are unchecked. About a fifth of the library was added after this comparison: most of its magnets, ordered alloys and semimetals, every crystal of over 24 atoms, and those with Pr, Nd or a noble gas.", "properties": {"work of separation": {"bar": "missed, with an error in a change of 1.18 J/m², against a bar of 0.45 and 1.44 for predicting no change", "least_change_taken_as_resolved": "1.45 J/m²"}, "contact potential": {"bar": "missed, with an error in a change of 0.41 eV, against a bar of 0.30 and 0.82 for predicting no change", "least_change_taken_as_resolved": "0.45 eV"}}}, "warnings": ["Nothing tests how far the two crystals would react in time, or whether this interface could be grown. Other faces, endings or oxygen contents can give very different values."], "substrate": {"formula": "Nb3Sn", "space_group": "Pm-3n", "lattice_lengths_A": [5.291, 5.291, 5.291], "face": "(100)", "cells_in_the_ending": 1, "outer_planes_before_relaxing": "Nb, Nb₂Sn at 1.3 Å, Nb at 2.6 Å", "on_the_relaxed_bare_face": "each element's outermost atom lies at a depth of 0.0 Å for Nb and 1.1 Å for Sn", "bare_work_function_eV": 3.64}, "film": {"formula": "Zr3AlN", "space_group": "Cmcm", "lattice_lengths_A": [3.361, 11.527, 8.983], "face": "(021)", "cells_in_the_ending": 1, "outer_planes_before_relaxing": "Zr, Zr₂Al at 0.6 Å, N at 1.6 Å, Zr₂Al at 2.7 Å", "on_the_relaxed_bare_face": "each element's outermost atom lies at a depth of 0.0 Å for Zr, 0.2 Å for Al and 1.5 Å for N", "note": "The lattice lengths are the unstrained crystal's, and the bare levels the strained film's.", "bare_work_function_eV": 4.04}, "fit": "3 cells of Zr₃AlN(021) on 4 of Nb₃Sn(100), with [100] along [010], in 112.0 Å² and 170 atoms; the film is strained by +5.0% and −0.9% in the plane and −1.6% along its normal", "values": {"work_of_separation_J_per_m2": 3.57, "shortest_distance_across_A": 2.58, "contact_potential_eV": 0.41}, "standard_errors": {"work_of_separation_J_per_m2": 0.04, "contact_potential_eV": 0.19, "shortest_distance_across_A": 0.23}, "definitions": {"work_of_separation_J_per_m2": "The energy to part the interface into two relaxed slabs, with the film still strained.", "shortest_distance_across_A": "The shortest distance between an atom of the substrate and one of the film.", "contact_potential_eV": "The film's work function less the substrate's, on the bare faces that join.", "standard_errors": "Rough allowances for tied endings, a field in a slab, charge in r²SCAN's bands or a semimetal's gap on the k-mesh. They aren't statistical, and leave out the method's own error."}, "search": ["the learned potential PET-MAD, with D3's dispersion, relaxed 48 placings of 6 pairs of endings, and has a work of separation of 3.85 J/m² for this one", "Nb₃Sn ends, before relaxing and in one cell of its face, in Nb, Nb₂Sn at 1.3 Å, Nb at 2.6 Å", "Zr₃AlN ends, before relaxing and in one cell of its face, in Zr, Zr₂Al at 0.6 Å, N at 1.6 Å, Zr₂Al at 2.7 Å"], "other_endings": ["in the same DFT with Zr₃AlN ending in N, Zr at 0.8 Å, Zr₂Al at 1.3 Å, N at 2.4 Å, which ranks 0.07 J/m² behind: contact potential +0.78 eV and work of separation 3.50 J/m², with a bare work function of 4.41 eV for Zr₃AlN and N–Nb nearest across (its joined cell's furthest atom, of Al, moved 0.50 Å)", "in the same DFT with Nb₃Sn ending in Nb₂Sn, Nb at 1.3 Å, Nb₂Sn at 2.6 Å, which ranks 0.20 J/m² behind: contact potential −0.11 eV and work of separation 3.39 J/m², with a bare work function of 4.16 eV for Nb₃Sn and Al–Nb nearest across (its joined cell's furthest atom, of Al, moved 0.66 Å)", "another pair of endings ties with the first, in this ranking or in the potential's alone, so its values could have come first"], "bonding": "shortest distance across 2.58 Å (Zr–Nb, the film's atom first); contacts within 1.17 times their covalent radii and 0.7 Å of both atoms' shortest: Zr–Nb 19.6 per nm² at 2.58–3.52 Å, Al–Nb 7.1 per nm² at 2.60–3.00 Å, Zr–Sn 2.7 per nm² at 2.91–3.28 Å", "structure": {"cell_A": [[-10.582, 0.0, 0.0], [-5.291, -10.582, 0.0], [0.0, 0.0, 40.32]], "symbols": "Nb Nb Sn Nb Nb Nb Sn Nb Nb Nb Sn Nb Nb Nb Sn Nb Nb Nb Sn Nb Nb Nb Sn Nb Nb Nb Sn Nb Nb Nb Sn Nb Nb Nb Sn Nb Nb Nb Sn Nb Nb Nb Sn Nb Nb Nb Sn Nb Nb Nb Sn Nb Nb Nb Sn Nb Nb Nb Sn Nb Nb Nb Sn Nb Nb Nb Sn Nb Nb Nb Sn Nb Nb Nb Sn Nb Nb Nb Sn Nb N Zr Al Zr Zr N Zr Zr Al Zr N Zr Al Zr Zr N Zr Zr Al Zr N Zr Al Zr Zr N Zr Zr Al Zr N Zr Al Zr Zr N Zr Zr Al Zr N Zr Al Zr Zr N Zr Zr Al Zr N Zr Al Zr Zr N Zr Zr Al Zr N Zr Al Zr Zr N Zr Zr Al Zr N Zr Al Zr Zr N Zr Zr Al Zr N Zr Al Zr Zr N Zr Zr Al Zr", "substrate_atoms": 80, "positions_from_the_learned_potential_A": [[-9.34, -5.3, 7.33], [-6.54, -5.3, 7.34], [-7.94, -2.65, 7.03], [-10.59, -2.65, 8.36], [-7.94, -3.97, 9.73], [-7.94, -1.32, 9.72], [-10.58, -5.29, 9.87], [-10.59, -2.65, 11.08], [-9.26, -5.29, 12.41], [-6.61, -5.29, 12.41], [-7.94, -2.65, 12.41], [-10.59, -2.64, 13.69], [-7.94, -3.94, 15.06], [-7.94, -1.31, 15.08], [-10.59, -5.32, 15.05], [-10.55, -2.66, 16.25], [-9.27, -5.37, 17.68], [-6.6, -5.37, 17.68], [-7.93, -2.71, 17.79], [-10.7, -2.55, 18.62], [-4.05, -5.3, 7.33], [-11.84, -5.3, 7.34], [-2.65, -2.65, 7.03], [-5.3, -2.65, 8.36], [-2.65, -3.97, 9.73], [-2.65, -1.32, 9.72], [-5.29, -5.29, 9.87], [-5.29, -2.65, 11.08], [-3.97, -5.29, 12.41], [-11.91, -5.29, 12.41], [-2.65, -2.65, 12.41], [-5.29, -2.64, 13.69], [-2.65, -4.04, 14.97], [-2.65, -1.3, 14.97], [-5.29, -5.32, 15.05], [-5.32, -2.66, 16.25], [-3.99, -5.31, 17.76], [-11.88, -5.31, 17.76], [-2.64, -2.66, 17.44], [-5.17, -2.54, 18.62], [-4.05, -0.01, 7.33], [-1.25, -0.01, 7.34], [-7.94, -7.94, 7.03], [-10.59, -7.94, 8.36], [-7.94, -9.27, 9.73], [-7.94, -6.61, 9.72], [-5.29, -0.0, 9.87], [-10.59, -7.94, 11.08], [-3.97, 0.0, 12.41], [-1.32, 0.0, 12.41], [-7.94, -7.94, 12.41], [-10.58, -7.94, 13.75], [-7.94, -9.26, 15.03], [-7.94, -6.59, 15.04], [-10.59, -10.56, 15.08], [-10.62, -7.93, 16.45], [-9.27, -10.55, 17.74], [-6.61, -10.55, 17.74], [-7.94, -7.92, 17.57], [-10.24, -8.16, 19.13], [-9.34, -0.01, 7.33], [-6.54, -0.01, 7.34], [-13.23, -7.94, 7.03], [-5.3, -7.94, 8.36], [-13.23, -9.27, 9.73], [-13.23, -6.61, 9.72], [-10.58, -0.0, 9.87], [-5.29, -7.94, 11.08], [-9.26, 0.0, 12.41], [-6.61, 0.0, 12.41], [-13.23, -7.94, 12.41], [-5.29, -7.94, 13.75], [-13.23, -9.22, 15.18], [-13.23, -6.7, 15.17], [-5.29, -10.56, 15.08], [-5.26, -7.93, 16.46], [-9.31, -0.02, 17.87], [-6.56, -0.02, 17.87], [-13.23, -7.95, 18.07], [-5.64, -8.16, 19.14], [-6.17, -4.98, 33.29], [-6.17, -6.97, 32.9], [-0.88, -1.28, 32.51], [-14.99, -9.58, 32.15], [-4.41, -4.33, 32.43], [-6.17, -8.47, 31.22], [-9.69, -2.01, 30.31], [-4.41, -7.29, 30.27], [-6.17, -5.0, 30.08], [-6.17, -10.0, 29.56], [-0.88, -1.61, 28.88], [-4.4, -3.77, 28.15], [-4.4, -8.76, 27.7], [-6.17, -6.46, 27.47], [-9.69, -1.16, 27.46], [-4.4, -5.34, 26.49], [-6.17, -9.53, 25.52], [-6.17, -4.22, 25.51], [-11.46, -1.92, 25.28], [-4.44, -6.91, 24.83], [-15.03, -9.07, 24.1], [-9.66, -0.67, 23.42], [-6.14, -5.73, 22.83], [-4.42, -3.34, 22.79], [-6.14, -8.7, 22.53], [-2.64, -2.16, 21.76], [-4.19, -6.46, 20.7], [-0.77, -1.04, 20.78], [-14.56, -9.56, 20.56], [-6.23, -4.1, 20.4], [-2.64, -4.98, 33.29], [-13.23, -6.97, 32.9], [-7.93, -1.28, 32.51], [-11.46, -9.58, 32.15], [-11.46, -4.33, 32.43], [-13.23, -8.47, 31.22], [-6.17, -2.01, 30.31], [-11.46, -7.29, 30.27], [-2.64, -5.0, 30.08], [-13.22, -10.0, 29.56], [-7.93, -1.61, 28.88], [-11.46, -3.77, 28.15], [-11.46, -8.76, 27.7], [-13.22, -6.46, 27.47], [-6.17, -1.16, 27.46], [-11.46, -5.34, 26.49], [-13.22, -9.53, 25.52], [-2.64, -4.22, 25.51], [-7.93, -1.92, 25.28], [-11.43, -6.91, 24.83], [-11.42, -9.07, 24.11], [-6.2, -0.67, 23.42], [-13.22, -5.63, 22.94], [-11.45, -3.34, 22.79], [-13.23, -8.56, 22.81], [-9.67, -2.28, 21.85], [-11.66, -6.46, 20.71], [-7.93, -1.44, 20.6], [-11.89, -9.56, 20.56], [-2.64, -3.72, 20.22], [-9.7, -4.98, 33.29], [-9.7, -6.97, 32.9], [-4.4, -1.28, 32.51], [-7.93, -9.58, 32.15], [-7.93, -4.33, 32.43], [-9.7, -8.47, 31.22], [-2.64, -2.01, 30.31], [-7.93, -7.29, 30.27], [-9.7, -5.0, 30.08], [-9.7, -10.0, 29.56], [-4.41, -1.61, 28.88], [-7.93, -3.77, 28.15], [-7.93, -8.76, 27.7], [-9.7, -6.46, 27.47], [-2.64, -1.16, 27.46], [-7.93, -5.34, 26.49], [-9.7, -9.53, 25.52], [-9.69, -4.22, 25.51], [-4.41, -1.92, 25.28], [-7.93, -6.91, 24.77], [-7.94, -9.07, 24.04], [-2.64, -0.67, 23.4], [-9.72, -5.73, 22.83], [-7.93, -3.39, 22.85], [-9.73, -8.69, 22.53], [-6.2, -2.28, 21.85], [-7.93, -6.6, 20.58], [-4.51, -1.04, 20.77], [-7.94, -9.44, 20.22], [-9.64, -4.1, 20.4]], "relaxed_positions_A": [[-9.34, -5.3, 7.33], [-6.54, -5.3, 7.34], [-7.94, -2.65, 7.03], [-10.59, -2.65, 8.36], [-7.94, -3.97, 9.73], [-7.94, -1.32, 9.72], [-10.58, -5.29, 9.87], [-10.59, -2.65, 11.08], [-9.26, -5.29, 12.41], [-6.61, -5.29, 12.41], [-7.94, -2.65, 12.41], [-10.58, -2.63, 13.7], [-7.94, -3.94, 15.06], [-7.92, -1.3, 15.06], [-10.59, -5.31, 15.03], [-10.54, -2.68, 16.29], [-9.27, -5.34, 17.64], [-6.6, -5.35, 17.63], [-7.93, -2.71, 17.84], [-10.68, -2.51, 18.67], [-4.05, -5.3, 7.33], [-11.84, -5.3, 7.34], [-2.65, -2.65, 7.03], [-5.3, -2.65, 8.36], [-2.65, -3.97, 9.73], [-2.65, -1.32, 9.72], [-5.29, -5.29, 9.87], [-5.29, -2.65, 11.08], [-3.97, -5.29, 12.41], [-11.91, -5.29, 12.41], [-2.65, -2.65, 12.41], [-5.3, -2.64, 13.69], [-2.65, -4.03, 14.97], [-2.63, -1.3, 14.98], [-5.29, -5.31, 15.03], [-5.33, -2.68, 16.29], [-3.98, -5.32, 17.71], [-11.88, -5.31, 17.72], [-2.64, -2.66, 17.46], [-5.18, -2.51, 18.67], [-4.05, -0.01, 7.33], [-1.25, -0.01, 7.34], [-7.94, -7.94, 7.03], [-10.59, -7.94, 8.36], [-7.94, -9.27, 9.73], [-7.94, -6.61, 9.72], [-5.29, -0.0, 9.87], [-10.59, -7.94, 11.08], [-3.97, 0.0, 12.41], [-1.32, 0.0, 12.41], [-7.94, -7.94, 12.41], [-10.59, -7.95, 13.75], [-7.95, -9.25, 15.04], [-7.93, -6.6, 15.02], [-10.59, -10.56, 15.11], [-10.6, -7.89, 16.45], [-9.28, -10.54, 17.77], [-6.59, -10.55, 17.77], [-7.94, -7.9, 17.59], [-10.26, -8.2, 19.12], [-9.34, -0.01, 7.33], [-6.54, -0.01, 7.34], [-13.23, -7.94, 7.03], [-5.3, -7.94, 8.36], [-13.23, -9.27, 9.73], [-13.23, -6.61, 9.72], [-10.58, -0.0, 9.87], [-5.29, -7.94, 11.08], [-9.26, 0.0, 12.41], [-6.61, 0.0, 12.41], [-13.23, -7.94, 12.41], [-5.28, -7.95, 13.75], [-13.24, -9.22, 15.13], [-13.22, -6.69, 15.16], [-5.29, -10.56, 15.11], [-5.27, -7.9, 16.45], [-9.31, 0.02, 17.88], [-6.57, 0.02, 17.88], [-13.23, -7.94, 18.0], [-5.61, -8.17, 19.13], [-6.18, -4.99, 33.33], [-6.18, -6.98, 32.94], [-0.88, -1.3, 32.54], [-14.99, -9.6, 32.19], [-4.41, -4.34, 32.47], [-6.18, -8.48, 31.26], [-9.7, -2.02, 30.35], [-4.41, -7.31, 30.31], [-6.18, -5.02, 30.11], [-6.17, -10.02, 29.6], [-0.88, -1.62, 28.92], [-4.41, -3.78, 28.19], [-4.41, -8.78, 27.74], [-6.17, -6.48, 27.51], [-9.7, -1.17, 27.5], [-4.41, -5.36, 26.53], [-6.17, -9.54, 25.56], [-6.17, -4.24, 25.55], [-11.46, -1.93, 25.32], [-4.44, -6.93, 24.87], [-15.04, -9.1, 24.14], [-9.67, -0.7, 23.43], [-6.11, -5.78, 22.84], [-4.4, -3.38, 22.82], [-6.17, -8.72, 22.57], [-2.64, -2.22, 21.78], [-4.17, -6.5, 20.69], [-0.77, -1.08, 20.84], [-14.56, -9.6, 20.57], [-6.23, -4.12, 20.39], [-2.65, -4.99, 33.33], [-13.23, -6.98, 32.94], [-7.94, -1.3, 32.54], [-11.46, -9.6, 32.19], [-11.47, -4.34, 32.47], [-13.23, -8.48, 31.26], [-6.17, -2.02, 30.35], [-11.46, -7.31, 30.31], [-2.65, -5.02, 30.11], [-13.23, -10.02, 29.6], [-7.94, -1.62, 28.92], [-11.46, -3.78, 28.19], [-11.46, -8.78, 27.74], [-13.23, -6.48, 27.51], [-6.17, -1.17, 27.5], [-11.46, -5.36, 26.53], [-13.23, -9.54, 25.56], [-2.64, -4.24, 25.55], [-7.94, -1.93, 25.32], [-11.43, -6.94, 24.88], [-11.42, -9.1, 24.14], [-6.2, -0.7, 23.43], [-13.22, -5.69, 22.97], [-11.47, -3.38, 22.82], [-13.23, -8.61, 22.84], [-9.68, -2.34, 21.88], [-11.68, -6.5, 20.69], [-7.94, -1.47, 20.65], [-11.9, -9.6, 20.58], [-2.64, -3.69, 20.19], [-9.7, -4.99, 33.33], [-9.71, -6.98, 32.94], [-4.41, -1.3, 32.54], [-7.94, -9.6, 32.19], [-7.94, -4.34, 32.47], [-9.7, -8.48, 31.26], [-2.64, -2.02, 30.35], [-7.94, -7.31, 30.31], [-9.7, -5.02, 30.11], [-9.7, -10.02, 29.6], [-4.41, -1.62, 28.92], [-7.94, -3.78, 28.19], [-7.94, -8.78, 27.74], [-9.7, -6.48, 27.51], [-2.64, -1.17, 27.5], [-7.94, -5.36, 26.53], [-9.7, -9.54, 25.56], [-9.7, -4.24, 25.55], [-4.41, -1.93, 25.32], [-7.93, -6.93, 24.81], [-7.94, -9.1, 24.07], [-2.65, -0.7, 23.42], [-9.76, -5.78, 22.84], [-7.93, -3.44, 22.89], [-9.71, -8.72, 22.58], [-6.19, -2.34, 21.87], [-7.94, -6.63, 20.62], [-4.52, -1.08, 20.84], [-7.93, -9.45, 20.21], [-9.64, -4.12, 20.4]], "largest_force_eV_per_A": 0.044}, "run_times": ["structure search with the learned potential PET-MAD and D3 (170 atoms): 271 s on 16 vCPUs (Intel Xeon).", "r²SCAN+rVV10 relaxation of a slab in our DFT code, 7 runs (80 to 170 atoms): 63 to 536 s each on 16 vCPUs (AMD EPYC, Intel Xeon).", "r²SCAN+rVV10 single point of a slab in our DFT code, 3 runs (170 atoms): 226 to 277 s each on 60 vCPUs (AMD EPYC, Intel Xeon).", "r²SCAN+rVV10 single point of a slab in our DFT code, 4 runs (80 to 90 atoms): 48 to 102 s each on 16 vCPUs (AMD EPYC, Intel Xeon)."]}